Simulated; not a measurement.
{"formula": "Bi14PdBr16", "space_group": "P-1", "property": "band gap under pressure", "method": {"name": "r²SCAN+rVV10, from cells of slightly less and more volume with the shape and atoms relaxed, at 0 K", "program": "dft", "known_error": "In our tests of r²SCAN on nine mostly stiff crystals without moments, the gap's dE/d ln V was on average 1.0 eV from the measured one and its dE/dP 7 meV per GPa, though a soft crystal's error per GPa can be many times that."}, "notes": ["The slopes leave out spin–orbit coupling, which can change them.", "The remaining notes are on the crystal's structure and ground state.", "Without spin–orbit coupling, the gap in r²SCAN+rVV10 of a compound of Pb, Bi or Po can be far wider than the real one, as it is in PbTe and Bi₂Te₃.", "With spin–orbit coupling a gap in r²SCAN+rVV10 is usually too narrow, so it needn't be nearer the real one than the gap without."], "caution": "The crystal's structure or ground state is in some doubt; see the notes after the results.", "values": {"gap_slope_with_pressure_meV_per_GPa": -62.2, "gap_slope_with_log_volume_eV": 1.14, "least_direct_gap_slope_with_log_volume_eV": 1.21, "hydrostatic_bulk_modulus_GPa": 18.3}, "structure": {"cell": {"a": 10.794, "b": 10.954, "c": 11.129, "alpha": 118.42, "beta": 108.94, "gamma": 91.59}, "sites": [["Bi", "2i", 0.0001, 0.8112, 0.699], ["Bi", "2i", 0, 0.3056, 0.0927], ["Bi", "2i", 0.1546, 0.9389, 0.236], ["Bi", "2i", 0.1556, 0.1248, 0.8945], ["Bi", "2i", 0.2538, 0.9022, 0.9875], ["Bi", "2i", 0.351, 0.3937, 0.7857], ["Bi", "2i", 0.3751, 0.6596, 0.5256], ["Pd", "1a", 0, 0, 0], ["Br", "2i", 0.1288, 0.6733, 0.3637], ["Br", "2i", 0.1688, 0.1374, 0.6001], ["Br", "2i", 0.2056, 0.515, 0.6165], ["Br", "2i", 0.205, 0.4743, 0.9618], ["Br", "2i", 0.3684, 0.3752, 0.2928], ["Br", "2i", 0.4213, 0.9249, 0.7734], ["Br", "2i", 0.4943, 0.2141, 0.5792], ["Br", "2i", 0.4948, 0.3026, 0.9839]], "relaxed_in": "r²SCAN+rVV10", "starting_structure": "a measured one from the Crystallography Open Database"}, "ground_state": {"method": "r²SCAN+rVV10", "program": "dft", "energy_above_hull_meV_per_atom": 17, "band_gap_eV": 1.26, "band_gap_with_spin_orbit_eV": 0.9, "magnetic_order": "none"}, "notes_on_the_results": {"notes": ["With 2% less and more volume (steps of 0.02 in ln V), and the shape and atoms relaxed, the pressure changes by +0.39 and −0.34 GPa, which is a bulk modulus of 18.3 GPa. Each 1% of volume changes a by 0.32%, b by 0.47% and c by 0.32%, and the angles too.", "The r²SCAN+rVV10 gap changes by −23 meV when squeezed and by +23 meV when stretched, so dE/d ln V is 1.14 eV and dE/dP is −62.2 meV per GPa.", "The least direct gap changes by −25 meV when squeezed and by +23 meV when stretched, so its dE/d ln V is 1.21 eV and its dE/dP is −66.1 meV per GPa.", "The remaining notes are on the crystal's structure and ground state.", "The ground state's band edges weren't searched for again with spin–orbit coupling, so its gap with that may be too wide."]}, "run_times": {"this_property": ["r²SCAN+rVV10 relaxation in a fixed cell, 11 runs (31 atoms, 48 k-points): from 2.1 min (4 steps) to 5.2 min (6 steps) on 16 vCPUs (Intel Xeon), summing to 36 min.", "r²SCAN+rVV10 single point with band energies, 3 runs (31 atoms, bands at 70 k-points): from 98 s to 1.9 min (both of those: 12 k-points) on 16 vCPUs (Intel Xeon), summing to 5.3 min.", "Together these used 11 vCPU-hours."]}}